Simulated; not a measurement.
{"formula": "SrCuSeF", "space_group": "P4/nmm", "property": "surface energy and band edges", "of": {"face": "(1 0 2)", "termination": "CuF, with SrSe at 0.51 Å beneath it as cut"}, "method": {"name": "r²SCAN on a slab, with HSE06 for the band edges that are marked so", "program": "dft", "known_error": "In our tests on ten faces, ionisation energies were on average 0.4 eV off in HSE06 and 0.8 in r²SCAN, and up to 1.1 and 1.7 too low (MgO), and seven faces' affinities 0.3 and 0.4 eV off on average, and up to 0.9 and 1.2; the surface energy is untested."}, "notes": ["The band edges are the crystal's own, and leave out the face's states in the gap.", "The cut breaks 8.2 Sr–Se (3.24 Å), 4.1 Cu–Se (2.51 Å) and 4.1 Sr–F (2.47 Å) bonds per nm², besides 4.1 Cu–Cu (2.86 Å) contacts, for the two new faces together.", "The slab is bare and stoichiometric. A learned potential (PET-OMat) chose its cut and starting positions, from which r²SCAN relaxed it, with its middle held. A reconstruction may have been missed.", "The remaining notes are on the crystal's structure and ground state.", "r²SCAN puts Cu's and Ag's filled d levels too high, so such a compound's gap is typically 0.6 to 1.1 eV too narrow, and can close."], "structure": {"origin_choice": 2, "cell": {"a": 4.05, "c": 8.846}, "sites": [["Sr", "2c", 0.25, 0.25, 0.3392], ["Cu", "2a", 0.75, 0.25, 0], ["Se", "2c", 0.25, 0.25, 0.8318], ["F", "2b", 0.75, 0.25, 0.5]], "relaxed_in": "r²SCAN", "starting_structure": "a calculated one from the Materials Project", "slab": {"atoms": 48, "thickness_A": 17.9, "surface_cell": {"a": 4.05, "b": 11.99, "gamma": 90.0}}}, "values": {"surface_energy_J_per_m2": 0.49, "ionisation_energy_eV": 3.7, "electron_affinity_eV": 1.95, "ionisation_energy_hse06_eV": 4.28, "electron_affinity_hse06_eV": 1.79, "gap_at_face_eV": 1.45, "filled_surface_states_above_valence_top_eV": 0.3, "tensile_surface_stress_averaged_over_directions_N_per_m": 0.8, "outer_atoms_move_out_from_slab_middle_A": {"F": 0.03, "Cu": -0.56}}, "ground_state": {"method": "r²SCAN", "program": "dft", "energy_above_hull_meV_per_atom": 0, "magnetic_order": "none"}, "run_times": {"this_property": ["The learned potential PET-OMat, first guess at the structure, which DFT may not use (8 atoms): 9 s on 4 vCPUs (Intel Xeon).", "The learned potential PET-OMat, screening and relaxations of candidate slabs, 3 runs (at most 128 atoms): from 35 s (1 face) to 4.7 min (12 faces) on 16 vCPUs (AMD EPYC), summing to 5.9 min.", "r²SCAN relaxation in a fixed cell, 8 runs (8 k-points, cell with vacuum): from 15 s (24 atoms, 6 steps) to 44 s (48 atoms, 6 steps) on 16 vCPUs (AMD EPYC), summing to 3.3 min.", "r²SCAN single point, 11 runs: from 7 s (8 atoms, 90 k-points) to 54 s (32 atoms, 10 k-points, cell with vacuum) on 4 vCPUs (AMD EPYC), summing to 4.8 min.", "r²SCAN single point, 4 runs (cell with vacuum): from 17 s to 22 s (both of those: 40 atoms, 15 k-points) on 16 vCPUs (AMD EPYC), summing to 79 s.", "r²SCAN single point with band energies, 4 runs (cell with vacuum): from 40 s (40 atoms, 15 k-points, bands at 26 k-points) to 56 s (48 atoms, 10 k-points, bands at 21 k-points) on 16 vCPUs (AMD EPYC), summing to 3.0 min.", "r²SCAN single point with band energies, 2 runs (8 atoms, bands at 1 k-point): 6 s (75 k-points) and 7 s (64 k-points) on 4 vCPUs (AMD EPYC).", "HSE06 single point (8 atoms, 64 k-points): 11 s on 16 vCPUs (AMD EPYC).", "HSE06 single point, 4 runs (6 k-points, cell with vacuum): from 28 s (24 atoms) to 75 s (32 atoms) on 16 vCPUs (AMD EPYC), summing to 3.1 min.", "Together these used 4.8 vCPU-hours.", "These runs were for 4 cuts of its faces together."]}}